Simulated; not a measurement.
{"formula": "In2(O2)F6", "space_group": "Fmmm", "property": "Bader charges", "method": {"name": "r²SCAN+rVV10, with Bader's analysis of the density", "program": "our DFT code", "known_error": "In our tests on over 100 crystals, our DFT code's and VASP's mean charges of an element differed by 0.01 e in the median, and by about 0.3 e at most, in perchlorates, where our DFT code's match a calculation with all the electrons."}, "notes": ["A Bader charge is not an oxidation state: in a salt it's usually smaller, and in an alloy it also counts how the atoms share the space.", "Our own script averages the atoms' charges, and gives any maximum of the density on a bond between two like atoms of a non-metal or metalloid to those atoms.", "The remaining notes are on the crystal's structure and ground state.", "Where the moments lie on non-metals, the gap in r²SCAN+rVV10 can be far narrower than a hybrid functional's.", "r²SCAN+rVV10 can choose the wrong magnetic order, or give one to a crystal that really has none."], "caution": "The crystal's structure or ground state is in some doubt; see the notes after the results.", "structure": {"cell": {"a": 6.527, "b": 8.291, "c": 12.473}, "sites": [["In", "8f", 0.25, 0.25, 0.25], ["O", "8g", 0.0923, 0, 0], ["F", "8d", 0.25, 0, 0.25], ["F", "16m", 0, 0.2431, 0.3545]], "relaxed_in": "r²SCAN+rVV10", "starting_structure": "a calculated one from the Alexandria database"}, "values": {"mean_charges_e": {"In": 2.22, "O": 0.0, "F": -0.74}, "mean_basin_volumes_Å3": {"In": 11.5, "O": 15.7, "F": 16.0}}, "ground_state": {"method": "r²SCAN+rVV10", "program": "our DFT code", "energy_above_hull_meV_per_atom": 91, "magnetic_order": "ferromagnetic", "kind_of_order_is_decided_in_this_method": false}, "notes_on_the_results": {"notes": ["The basins leave out 11% of the cell, where the density is under 0.001 electrons per bohr³.", "The remaining notes are on the crystal's structure and ground state.", "The magnetic order is undecided, since the lowest states are too close to rank with confidence."]}, "run_times": {"this_property": ["Our DFT code, r²SCAN+rVV10 single point with Bader charges (10 atoms, 256 k-points, spin-polarised): 19 s on 16 vCPUs (AMD EPYC)."]}}